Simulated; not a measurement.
{"formula": "NdZnAsO", "space_group": "P4/nmm", "property": "Seebeck coefficient against doping and temperature", "of": {"carriers": "electrons"}, "method": {"name": "Boltzmann equation at a constant relaxation time, on HSE06's bands without spin–orbit coupling, as our own script fitted them to its levels and r²SCAN's", "program": "Our DFT code and BoltzTraP2 26.3.1", "known_error": "In our only tests with gaps over 1 eV in r²SCAN, on three oxides and TiCoSb, whose gaps reach 2.2 eV, it fell short of all 14 measured coefficients, typically by a third. Those tests were with spin–orbit coupling."}, "notes": ["BoltzTraP2 interpolated the bands from 449 k-points that symmetry leaves distinct, and misses further points near the edges by about 2 meV.", "Each mass is that of one parabolic band with as many electrons and the same conductivity or Seebeck coefficient.", "While one sign of carrier conducts, the coefficient depends on how the relaxation time changes with energy, and not on its length. The second set of values has scattering in proportion to the density of states, which in doped crystals missed measurements by more, nearly always falling short, and sometimes had the wrong sign.", "Doping only moves the Fermi level in the static crystal's bands, which is crude at 10²¹ per cm³. Phonon drag and polarons are left out, and whether the crystal can be so doped or so heated isn't calculated.", "The remaining notes are on the crystal's structure and ground state.", "Nd is calculated as trivalent, with its 4f electrons held in the core, so their moment and levels are left out. Its PAW file is pslibrary's, regenerated with an added f projector that was set by agreement with VASP.", "The gap in r²SCAN is typically 20 to 30% too narrow, by our tests."], "caution": "Some of these results are doubtful; see the notes after them.", "structure": {"origin_choice": 2, "cell": {"a": 4.038, "c": 9.046}, "sites": [["Nd", "2c", 0.25, 0.25, 0.3693], ["Zn", "2a", 0.75, 0.25, 0], ["As", "2c", 0.25, 0.25, 0.8274], ["O", "2b", 0.75, 0.25, 0.5]], "relaxed_in": "r²SCAN", "starting_structure": "a calculated one from the Materials Project"}, "values": {"net_doping_per_cm3": [1e+18, 1e+19, 1e+20, 1e+21], "seebeck_coefficient_microvolt_per_K": {"300 K": [-357, -182, -92, -33], "600 K": [-504, -314, -167, -67], "900 K": [-595, -400, -226, -99]}, "seebeck_coefficient_with_scattering_by_density_of_states_microvolt_per_K": {"300 K": [-283, -110, -29, 14], "600 K": [-391, -203, -72, -4], "900 K": [-468, -275, -117, -21]}, "seebeck_coefficient_by_axis_microvolt_per_K": {"a": {"300 K": [-357, -182, -95, -32], "600 K": [-507, -318, -171, -64], "900 K": [-599, -404, -229, -95]}, "c": {"300 K": [-361, -182, -64, -88], "600 K": [-470, -277, -112, -149], "900 K": [-546, -351, -181, -180]}}, "conductivity_over_relaxation_time_1e18_per_ohm_m_s": {"300 K": [0.099, 0.94, 8.8, 80], "600 K": [0.091, 0.9, 8.7, 77], "900 K": [0.087, 0.86, 8.4, 73]}, "conductivity_over_relaxation_time_by_axis_1e18_per_ohm_m_s": {"a": {"300 K": [0.13, 1.3, 12, 120], "600 K": [0.12, 1.2, 12, 110], "900 K": [0.12, 1.2, 12, 100]}, "c": {"300 K": [0.03, 0.29, 2.3, 5.8], "600 K": [0.025, 0.24, 1.9, 8.4], "900 K": [0.019, 0.19, 1.6, 11]}}, "undoped_seebeck_coefficient_microvolt_per_K": {"900 K": -180}, "undoped_seebeck_coefficient_with_scattering_by_density_of_states_microvolt_per_K": {"900 K": -758}, "undoped_seebeck_coefficient_by_axis_microvolt_per_K": {"a": {"900 K": -163}, "c": {"900 K": -440}}, "undoped_conductivity_over_relaxation_time_1e18_per_ohm_m_s": {"900 K": 0.00054}, "undoped_conductivity_over_relaxation_time_by_axis_1e18_per_ohm_m_s": {"a": {"900 K": 0.00076}, "c": {"900 K": 0.0001}}, "undoped_carriers_of_each_sign_per_cm3": {"900 K": 3800000000000000.0}, "fermi_level_above_the_conduction_band_bottom_eV": {"300 K": [-0.04, 0.04, 0.17, 0.47], "600 K": [-0.15, -0.02, 0.14, 0.45], "900 K": [-0.29, -0.11, 0.1, 0.42]}, "conductivity_mass_in_electron_masses": {"300 K": [0.28, 0.3, 0.32, 0.35], "600 K": [0.31, 0.31, 0.32, 0.37], "900 K": [0.33, 0.33, 0.33, 0.39]}, "seebeck_mass_in_electron_masses": {"300 K": [0.34, 0.38, 0.7, 1.1], "600 K": [0.54, 0.57, 0.77, 1.2], "900 K": [0.73, 0.75, 0.86, 1.2]}, "highest_power_factor_over_relaxation_time_1e10_W_per_m_K2_s": {"300 K": 9.7, "600 K": 35, "900 K": 72}, "doping_at_that_power_factor_per_cm3": {"300 K": 4e+20, "600 K": 1e+21, "900 K": 1e+21}, "seebeck_coefficient_at_that_power_factor_microvolt_per_K": {"300 K": -54, "600 K": -67, "900 K": -99}, "with_a_coefficient_of_at_least_100_microvolt_per_K": {"highest_power_factor_over_relaxation_time_1e10_W_per_m_K2_s": {"300 K": 6.6, "600 K": 34, "900 K": 72}, "doping_at_that_power_factor_per_cm3": {"300 K": 7e+19, "600 K": 4e+20, "900 K": 1e+21}, "seebeck_coefficient_at_that_power_factor_microvolt_per_K": {"300 K": -101, "600 K": -100, "900 K": -101}}, "gap_of_these_bands_eV": 1.61}, "ground_state": {"method": "r²SCAN", "program": "our DFT code", "energy_above_hull_meV_per_atom": 0, "magnetic_order_without_4f_moments": "none"}, "notes_on_the_results": {"notes": ["The bands are r²SCAN's, corrected by a fit to HSE06's own levels at 60 k-points. Near the edges the fit misses a point that is left out of it by about 6 meV, on average.", "The bands have a gap of 1.61 eV, against a gap of 1.20 eV in r²SCAN. The 4f electrons of Nd are held in the core. That leaves out their moments, which would scatter the carriers, and their levels, which may lie in the gap and trap them.", "Within 0.3 eV of their bottom, the conduction bands have minima at Γ (one valley) and at Γ (one valley, 0.15 eV higher).", "These bands leave out spin–orbit coupling, which our DFT code can't give with the PAW files that we made to hold 4f in the core. It would change the coefficient wherever it splits or moves a band's edge. In VASP's r²SCAN, the bands have a gap of 1.07 eV with it, and a gap of 1.18 eV without.", "The undoped values hang on the gap, and the coefficient above all on the assumption that electrons and holes have the same relaxation time. At 900 K they hold only for a perfect crystal, since a real one's defects can outnumber so few carriers. At 900 K the coefficient can be tens of μV/K off, since the sums count no state over 18 kT from the Fermi level. At 300 and 600 K the gap is too wide for the sums to give them.", "The values without an axis are for grains of all orientations side by side. It can conduct under 5% as well along c as it does at best, so the coefficient there is of little use.", "The highest power factor is sought among the dopings of 10¹⁷ to 10²¹ per cm³ that give the coefficient the carriers' own sign, and leave the Fermi level within 0.5 eV of the gap. At 600 and 900 K it is still rising at one of those limits. At 300, 600 and 900 K its coefficient is under 100 μV/K in size, so the carriers' own conduction of heat would leave a poor thermoelectric."]}, "run_times": {"this_property": ["Our DFT code, r²SCAN single point with band energies, 8 runs (8 atoms, 64 k-points): from 6 s (bands at 23 k-points) to 23 s (bands at 89 k-points) on 4 vCPUs, summing to 1.9 min.", "Gaussian-process model of a hybrid's correction to the bands, 3 runs: 1 s each on 4 vCPUs (AMD EPYC), summing to 3 s.", "Our DFT code, HSE06 single point with band energies, 2 runs (8 atoms, 75 k-points, light settings): 2.5 min (bands at 20 k-points) and 6.5 min (bands at 28 k-points) on 16 vCPUs (Intel Xeon).", "BoltzTraP2, band interpolation and Boltzmann transport (8 atoms, 7 bands, 449 irreducible k-points): 10 s on 4 vCPUs (AMD EPYC).", "BoltzTraP2, band interpolation and search for valleys (8 atoms, 7 bands, 449 irreducible k-points): 9 s on 4 vCPUs (AMD EPYC).", "Together these used 2.5 vCPU-hours."]}}